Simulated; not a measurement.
{"formula": "Ba3MgTa2O9", "space_group": "P-3m1", "property": "the electronic and static permittivities, Born charges and optical vibrations at Γ", "method": {"name": "the dielectric response, starting from the crystal as relaxed in HSE06+D3", "program": "our DFT code", "run_in": "HSE06+D3", "by_quantity": ["birefringence: HSE06+D3, of the electrons alone, at long wavelengths; in size", "refractive index: HSE06+D3, of the electrons alone, at long wavelengths"], "in_general": "Perturbation theory gives the electronic permittivity and, except in most magnets, the Born charges. Where it can't take the ground state's functional, another stands in. Harmonic vibrations give the ions' part. Against measurements, r²SCAN's electronic permittivity was typically 5% off (HSE06's 2%), at worst 31% high or 66% low, and the top frequency 3%. Across 120 crystals, r²SCAN's static permittivity was typically 4% off below 20, and 21% above. Our DFT code gives the electrons' response and force constants. A repeat uses VASP. Our own scripts take slopes where runs give only forces or Berry phases, impose symmetry and sum rules, find the modes, and apply Gonze and Lee's formulas.", "caveats": ["Our DFT code calculated the response to a field and the vibrations at Γ by perturbation theory in HSE06+D3, for the relaxed crystal. The force constants come from a coarser k-mesh than usual, and are corrected by the change that r²SCAN shows between the two. The field's k-mesh was a little too coarse. So the response is corrected by two thirds of the change that r²SCAN shows from that mesh to a converged one, since HSE06's electronic permittivity changed by about that share in our tests."]}, "values": {"electronic_permittivity": 4.1, "static_permittivity": 24.9, "refractive_index": 2.024, "birefringence": 0.02, "lowest_optical_vibration_at_Γ_in_cm⁻¹": 104, "highest_vibration_at_Γ_without_the_longitudinal_shift_in_cm⁻¹": 853, "highest_vibration_at_Γ_with_the_longitudinal_shift_in_cm⁻¹": 854}, "structure": {"cell": {"a": 5.717, "c": 7.027}, "sites": [["Ba", "1a", 0, 0, 0], ["Ba", "2d", "1/3", "2/3", 0.337], ["Mg", "1b", 0, 0, 0.5], ["Ta", "2d", "1/3", "2/3", 0.8227], ["O", "3e", 0.5, 0, 0], ["O", "6i", 0.1712, 0.8288, 0.6746]], "relaxed_in": "HSE06+D3", "starting_structure": "a measured one from the Crystallography Open Database"}, "notes_on_the_results": {"notes": ["Our DFT code calculated the response to a field and the vibrations at Γ by perturbation theory in HSE06+D3, for the relaxed crystal. The force constants come from a coarser k-mesh than usual, and are corrected by the change that r²SCAN shows between the two. The field's k-mesh was a little too coarse. So the response is corrected by two thirds of the change that r²SCAN shows from that mesh to a converged one, since HSE06's electronic permittivity changed by about that share in our tests. Uncorrected, its mean is 4.07.", "Electronic permittivity ε∞, with the ions held: 4.12 in the plane of a and b and 4.04 along c, with a mean of 4.10. Well below the gap and above the vibrations, the mean gives a refractive index of 2.024, and the birefringence is 0.020, with the lower index for a field along c.", "Born charges in e, as means over directions: Ba1 +2.76 (principal values +2.23, +3.02 and +3.02), Ba2 +2.79, Mg +2.71, Ta +6.31, O1 −2.85 (principal values −4.83, −1.89 and −1.83), O2 −2.52 (principal values −3.52, −2.03 and −2.01).", "Static permittivity, with the ions free and the cell held: 26.7 in the plane of a and b and 21.3 along c, with a mean of 24.9. Of the 20.8 that the ions add to the mean, 9.53 comes from the vibration at 229 cm⁻¹ (kinetic energy 77% O and 23% Ta), 3.25 from that at 139 cm⁻¹ (62% Ba, 23% Ta and 13% O) and 3.22 from that at 280 cm⁻¹ (69% O and 22% Ta). The lowest vibration that adds 0.1 or more is at 104 cm⁻¹ (92% Ba), and adds 0.10. The polar vibrations' mean frequency, weighted by what each adds and taken over inverse squares, is 196 cm⁻¹.", "Optical vibrations at Γ, without the longitudinal shift, run from 104 to 853 cm⁻¹, and number 42. The lowest one's kinetic energy is 92% Ba, and the highest one's 99% O. With the field that a long polar wave brings, the highest frequency in any direction is 854 cm⁻¹."]}, "run_times": {"this_calculation": ["Our DFT code, HSE06+D3 DFPT Γ-point phonons with their ground state (15 atoms, 18 k-points): 4.6 min on 16 vCPUs (AMD EPYC).", "Our DFT code, r²SCAN DFPT Γ-point phonons with their ground state (15 atoms, 18 k-points): 2.3 min on 4 vCPUs (AMD EPYC).", "Our DFT code, r²SCAN DFPT Γ-point phonons with their ground state (15 atoms, 4×4×4 k-mesh): 2.7 min on 16 vCPUs (AMD EPYC).", "Our DFT code, HSE06 single point (15 atoms, 18 k-points): 26 s on 16 vCPUs (AMD EPYC).", "Our DFT code, HSE06 DFPT permittivity and Born charges with their ground state (15 atoms, 18 k-points): 2.2 min on 16 vCPUs (AMD EPYC).", "Our DFT code, r²SCAN DFPT permittivity and Born charges with their ground state (15 atoms, 18 k-points): 55 s on 4 vCPUs (Intel Xeon).", "Our DFT code, r²SCAN DFPT permittivity and Born charges with their ground state (15 atoms, 4×4×4 k-mesh, 4×4×4 k-mesh for the field's response in a reduced basis): 80 s on 16 vCPUs (Intel Xeon).", "Together these used 3.2 vCPU-hours."]}}